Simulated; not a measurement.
{"formula": "Y2Sc2CBr4Cl", "space_group": "C2/m", "property": "relaxed structure and formation energy", "method": {"name": "r²SCAN+rVV10", "program": "dft", "known_error": "On compounds with a large volume per atom in our tests, it missed measured formation enthalpies by 0.06 eV per atom and volumes by 1.7% on average. Its competing phases and elements may have used any of our builds. Put on one zero, their energies agreed within 0.13 meV per atom in nine of ten, but about one magnetic run in fifty ended in another state."}, "notes": ["A learned potential took the relaxation's first steps, and DFT finished it. No distortion of lower symmetry was looked for, except any that an order of spins or orbitals brings, so the crystal may be unstable against one.", "The hull is built from a list of measured and predicted phases of these elements, in the same method. Most of those were relaxed by a learned potential and then loosely by DFT, which in a few left the potential's cell as it was.", "In our tests the cohesive energies of 22 transition metals missed by 0.4 eV per atom on average, and a compound carries its elements' errors in proportion.", "The states at the Fermi level are averaged over about 0.1 eV.", "A label such as Br1 counts that element's sites, in the structure's order.", "Our list of phases has no other structure of this formula, so none was compared.", "Without a U, r²SCAN+rVV10 can turn an insulating oxide or halide with moments into a metal.", "r²SCAN+rVV10 can give a metal moments that are too large, or that the real one lacks, and can choose the wrong order."], "caution": "Some of these results are doubtful; see the notes after them.", "values": {"formation_energy_eV_per_atom": -1.729, "energy_above_hull_meV_per_atom": 19, "cohesive_energy_eV_per_atom": 4.94, "band_gap_eV": 0.0, "states_at_fermi_level_per_eV_per_atom": 0.35, "unenhanced_sommerfeld_coefficient_mJ_per_K2_per_mol_of_atoms": 0.83, "density_g_per_cm3": 4.47, "volume_Å3_per_atom": 23.6, "magnetic_order": "ferromagnetic", "kind_of_order_is_decided_in_this_method": false, "net_moment_μB_per_formula_unit": 0.41, "dimensions_of_bonding": 3, "is_polar": false, "nearest_neighbours_Å": {"Sc–C": 2.24, "Y–C": 2.46, "Sc–Br": 2.72, "Y–Cl": 2.87}, "neighbours": {"Y": "2 C at 2.46 Å (97° apart), 2 Br at 2.84 and 2.88 Å, 2 Cl at 2.87 Å, 1 Y at 3.28 Å and 4 Sc (2 at 3.32 and 2 at 3.34 Å) [YC₂Br₂Cl₂ octahedron, angles 80 to 97°]", "Sc": "1 C at 2.24 Å, 5 Br (2 at 2.72, 2 at 2.75 and 1 at 3.22 Å) and 4 Y (2 at 3.32 and 2 at 3.34 Å) [ScCBr₅ octahedron, uneven bonds, angles 77 to 103°]", "C": "2 Sc at 2.24 Å and 4 Y at 2.46 Å", "Br1": "3 Sc (2 at 2.75 and 1 at 3.22 Å) and 1 Y at 2.88 Å", "Br2": "2 Sc at 2.72 Å and 1 Y at 2.84 Å", "Cl": "4 Y at 2.87 Å"}, "shortest_distances_of_other_pairs_Å": {"Sc–Sc": 3.68}, "lowest_mixture_of_other_formulas": [{"formula": "Sc4C2Cl3", "space_group": "Pnma", "share_of_atoms": 0.3, "formation_energy_eV_per_atom": -1.708, "structure_is_by_analogy": true}, {"formula": "Y2Br3", "space_group": "C2/m", "share_of_atoms": 0.278, "formation_energy_eV_per_atom": -1.764, "structure_is_from": "the Materials Project"}, {"formula": "Y7CBr12", "space_group": "R3", "share_of_atoms": 0.222, "formation_energy_eV_per_atom": -1.856, "structure_is_by_analogy": true}, {"formula": "Sc6C2Br7", "space_group": "C2/m", "share_of_atoms": 0.167, "formation_energy_eV_per_atom": -1.608, "structure_is_by_analogy": true}, {"formula": "YBr2", "space_group": "P6_3/mmc", "share_of_atoms": 0.033, "formation_energy_eV_per_atom": -1.941, "structure_is_by_analogy": true}], "energy_above_that_mixture_meV_per_atom": 19}, "structure": {"cell": {"a": 17.117, "b": 3.676, "c": 7.695, "beta": 102.83}, "sites": [["Y", "4i", 0.4995, 0, 0.2126], ["Sc", "4i", 0.1344, 0, 0.0697], ["C", "2a", 0, 0, 0], ["Br", "4i", 0.3275, 0, 0.1644], ["Br", "4i", 0.3311, 0, 0.664], ["Cl", "2c", 0, 0, 0.5]], "relaxed_in": "r²SCAN+rVV10", "before_relaxation": {"source": "a calculated one from the Open Quantum Materials Database", "space_group": "C2/m", "cell": {"a": 17.755, "b": 3.69, "c": 7.849, "beta": 102.57}, "sites": [["Y", "4i", 0.4993, 0, 0.21], ["Sc", "4i", 0.1293, 0, 0.0671], ["C", "2a", 0, 0, 0], ["Br", "4i", 0.3315, 0, 0.1579], ["Br", "4i", 0.3351, 0, 0.6727], ["Cl", "2c", 0, 0, 0.5]]}}, "notes_on_the_results": {"notes": ["Through its 2 C, 2 Br and 2 Cl, Y shares edges with 4 Y and 4 Sc, and corners with 4 Y (Y–C/Cl–Y 180°) and 1 Sc. Through its 1 C and 5 Br, Sc shares edges with 4 Y and 4 Sc, and corners with 1 Y and 1 Sc (Sc–C–Sc 180°).", "The crystal's strongest bonds, judged by their lengths, formed layers before its relaxation, and now form a three-dimensional network. A bond that joins them, Sc–Br, has shortened from 3.50 to 3.22 Å.", "The formation energy is relative to hcp Y (ferromagnetic in r²SCAN+rVV10, unlike the real metal; the moments lower that metal by about 40 meV per Y atom), hcp Sc (ferromagnetic in r²SCAN+rVV10, unlike the real metal; the moments lower that metal by about 40 meV per Sc atom), graphite, solid Br₂ and Cl₂ molecules.", "The magnetic order is undecided, since the lowest states are too close to rank with confidence."]}, "run_times": {"relaxation_and_ground_state": ["The learned potential PET-MAD, first guess at the structure, which DFT may not use (10 atoms): 13 s on 4 vCPUs (AMD EPYC).", "r²SCAN+rVV10 single point, 2 runs (10 atoms): 8 s (96 k-points, light settings) and 10 s (36 k-points, spin-polarised) on 4 vCPUs (Intel Xeon).", "r²SCAN+rVV10 single point, 13 runs: from 9 s (10 atoms, 120 k-points, spin-polarised, light settings) to 50 s (20 atoms, 54 k-points, spin-polarised, light settings) on 16 vCPUs (Intel Xeon), summing to 3.9 min.", "r²SCAN+rVV10 relaxation (10 atoms, 160 k-points, spin-polarised, 6 steps): 18 s on 16 vCPUs (AMD EPYC).", "r²SCAN+rVV10 single point with band energies (10 atoms, 392 k-points, bands at 282 k-points, spin-polarised): 38 s on 16 vCPUs (Intel Xeon).", "Together these used 79 vCPU-minutes."]}}